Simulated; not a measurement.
{"formula": "RbBa2V2F11", "space_group": "I4/mmm", "property": "relaxed structure and formation energy", "method": {"name": "r²SCAN+U (U = 1 eV on V)", "program": "dft", "known_error": "On oxides and halides with a U in our tests, it missed measured formation enthalpies by 0.03 eV per atom and volumes by 1% on average. Its competing phases and elements may have used any of our builds. Put on one zero, their energies agreed within 0.13 meV per atom in nine of ten, but about one magnetic run in fifty ended in another state."}, "notes": ["A learned potential took the relaxation's first steps, and DFT finished it. No distortion of lower symmetry was looked for, except any that an order of spins or orbitals brings, so the crystal may be unstable against one.", "The hull is built from a list of measured and predicted phases of these elements, in the same method. Most of those were relaxed by a learned potential and then loosely by DFT, which in a few left the potential's cell as it was.", "The energies of the metals with a U, and of O₂, F₂ and Cl₂, each have a shift that is fitted to measured formation enthalpies.", "In our tests on fluorides of Cr and Co, the method favoured the metal's higher valence by about 0.2 eV per metal atom, which bears on the energy above the hull.", "A label such as F1 counts that element's sites, in the structure's order.", "The formation energy is relative to bcc Rb, bcc Ba, V's fitted energy and F₂'s fitted energy.", "Our list of phases has no other structure of this formula, so none was compared.", "In our tests on five chlorides and bromides, the gap in r²SCAN with a U was up to 1.5 eV too narrow. We have tested no fluoride, whose gap may be several eV too narrow.", "r²SCAN+U can choose the wrong magnetic order, or give one to a crystal that really has none."], "caution": "Some of these results are doubtful; see the notes after them.", "values": {"formation_energy_eV_per_atom": -3.6, "energy_above_hull_meV_per_atom": 17, "band_gap_eV": 1.81, "gap_is_direct": true, "least_direct_gap_eV": 1.81, "density_g_per_cm3": 4.1, "volume_Å3_per_atom": 16.96, "magnetic_order": "antiferromagnetic", "kind_of_order_is_decided_in_this_method": true, "net_moment_μB_per_formula_unit": 0.0, "dimensions_of_bonding": 3, "is_polar": false, "nearest_neighbours_Å": {"V–F": 1.92, "Ba–F": 2.79, "Rb–F": 3.05}, "neighbours": {"Rb": "8 F at 3.05 Å [distorted RbF₈ cube]", "Ba": "12 F (8 at 2.79 and 4 at 2.93 Å) [BaF₁₂ cuboctahedron]", "V": "6 F (4 at 1.92, 1 at 1.95 and 1 at 1.99 Å) [VF₆ octahedron, angles 86 to 94°]", "F1": "2 V at 1.95 Å (180° apart)", "F2": "1 V at 1.99 Å and 4 Ba at 2.93 Å", "F3": "1 V at 1.92 Å, 2 Ba at 2.79 Å and 1 Rb at 3.05 Å"}, "shortest_distances_of_other_pairs_Å": {"Ba–V": 3.55, "V–V": 3.89}, "lowest_mixture_of_other_formulas": [{"formula": "RbBaVF6", "space_group": "P3m1", "share_of_atoms": 0.562, "formation_energy_eV_per_atom": -3.565, "structure_is_from": "Alexandria"}, {"formula": "BaVF5", "space_group": "P2_12_12_1", "share_of_atoms": 0.438, "formation_energy_eV_per_atom": -3.684, "structure_is_by_analogy": true}], "energy_above_that_mixture_meV_per_atom": 17}, "structure": {"cell": {"a": 5.852, "c": 15.851}, "sites": [["Rb", "2a", 0, 0, 0], ["Ba", "4d", 0, 0.5, 0.25], ["V", "4e", 0, 0, 0.3772], ["F", "2b", 0, 0, 0.5], ["F", "4e", 0, 0, 0.2519], ["F", "16m", 0.2312, 0.2312, 0.3681]], "relaxed_in": "r²SCAN+U (U = 1 eV on V)", "before_relaxation": {"source": "a calculated one, made by putting other elements into a structure from the Materials Project or the Crystallography Open Database and relaxing it with the learned potential PET-OMat", "space_group": "I4/mmm", "cell": {"a": 6.108, "c": 15.65}, "sites": [["Rb", "2a", 0, 0, 0], ["Ba", "4d", 0, 0.5, 0.25], ["V", "4e", 0, 0, 0.3748], ["F", "2b", 0, 0, 0.5], ["F", "4e", 0, 0, 0.2492], ["F", "16m", 0.2282, 0.2282, 0.3655]]}}, "notes_on_the_results": {"notes": ["Through its 12 F, Ba shares faces with 4 Ba and 4 V, and corners with 4 Ba. Through its 6 F, V shares faces with 4 Ba, and a corner with 1 V (V–F–V 180°). That count leaves out Rb.", "Occupations of the d shells' natural orbitals, out of 1 for each spin, with U = 1 eV on V: V, majority 0.99 × 2, 0.23, 0.18, 0.12 and minority 0.19, 0.17, 0.10, 0.08 × 2.", "The electrons with a U may settle in several states, and this is the lowest that a search found in this cell.", "The band gap is direct, at the zone-boundary point k = (0, 0, 1). The conduction bands are as low at Γ, to within 0.01 eV. Here k is in the reciprocal axes of the conventional cell."]}, "run_times": {"relaxation_and_ground_state": ["The learned potential PET-OMat, first guess at the structure, which DFT may not use (16 atoms): 12 s on 4 vCPUs (AMD EPYC).", "r²SCAN+U single point, 14 runs (spin-polarised): from 7 s (16 atoms, 32 k-points) to 64 s (16 atoms, 32 k-points, light settings) on 4 vCPUs, summing to 6.8 min.", "r²SCAN+U search for the lowest filling of the orbitals, 3 runs (16 atoms, 9 k-points, spin-polarised, light settings): 76 s to 4.8 min each on 4 vCPUs (Intel Xeon), summing to 9.1 min.", "r²SCAN+U relaxation, 4 runs (16 atoms, 32 k-points, spin-polarised): from 56 s (7 steps) to 6.5 min (12 steps) on 4 vCPUs, summing to 12 min.", "r²SCAN+U relaxation, 2 runs (16 atoms, 147 k-points, spin-polarised, 2 steps): 36 to 44 s each on 16 vCPUs.", "r²SCAN+U single point (16 atoms, 32 k-points, spin-polarised): 64 s on 4 vCPUs (AMD EPYC 7R13).", "r²SCAN+U single point, 5 runs (light settings): from 7 s (16 atoms, 32 k-points) to 50 s (32 atoms, 16 k-points, spin-polarised) on 4 vCPUs (AMD EPYC), summing to 2.6 min.", "r²SCAN+U single point, 4 runs (32 atoms, 32 k-points, spin-polarised, light settings): 22 to 27 s each on 16 vCPUs (AMD EPYC), summing to 97 s.", "r²SCAN+U single point with band energies, 2 runs (16 atoms, 147 k-points, spin-polarised): 78 s (bands at 10 k-points) and 2.6 min (bands at 86 k-points) on 4 vCPUs (Intel Xeon).", "Together these used 3.1 vCPU-hours."]}}